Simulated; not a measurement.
{"formula": "Cs2Rb3CuSb2", "space_group": "R-3m", "property": "spin–orbit splittings at the band edges", "method": {"name": "r²SCAN with spin–orbit coupling", "program": "dft", "known_error": "In our tests on 11 semiconductors with no atom heavier than tellurium, r²SCAN's split-off energies were typically 5% under the measured ones (in Carrier and Wei, arXiv:cond-mat/0403409), while its gaps are usually too narrow, and its spin splittings have had only one test against measurement (Sakano et al., arXiv:1205.3005)."}, "notes": ["The bands, and so the gap, were made self-consistent with spin–orbit coupling, with no atom moved.", "The crystal has an inversion, which with time reversal keeps every level twofold, so no band's spins are split.", "Coordinates of k are in the reciprocal axes of the conventional cell.", "The remaining notes are on the crystal's structure and ground state.", "The gap in r²SCAN+rVV10 is typically 20 to 30% too narrow, by our tests."], "values": {"r²SCAN_gap_without_the_coupling_eV": 1.41, "r²SCAN_gap_with_the_coupling_eV": 1.37, "valence_top_at": "zone-boundary point k = (0, 0, 1.5)", "conduction_bottom_at": "Γ", "valence_spin_splitting_meV": 0, "valence_spin_splitting_coefficient_α_eV_Å": 0, "conduction_spin_splitting_meV": 0, "conduction_spin_splitting_coefficient_α_eV_Å": 0}, "structure": {"cell": {"a": 6.247, "c": 28.547}, "sites": [["Cs", "6c", 0, 0, 0.1423], ["Rb", "3a", 0, 0, 0], ["Rb", "6c", 0, 0, 0.2845], ["Cu", "3b", 0, 0, 0.5], ["Sb", "6c", 0, 0, 0.4127]], "relaxed_in": "r²SCAN+rVV10", "starting_structure": "a calculated one from the Open Quantum Materials Database"}, "ground_state": {"method": "r²SCAN+rVV10", "program": "dft", "energy_above_hull_meV_per_atom": 11, "magnetic_order": "none"}, "notes_on_the_results": {"notes": ["Without the coupling, neither edge is a threefold level that lies clear of the other bands, so no split-off energy is given."]}, "run_times": {"this_property": ["r²SCAN single point, 2 runs (8 atoms): 9 s (32 k-points) and 16 s (196 k-points) on 4 vCPUs (Intel Xeon).", "r²SCAN single point with band energies, 2 runs (8 atoms, 32 k-points): 18 s (bands at 19 k-points) and 27 s (bands at 40 k-points) on 4 vCPUs (Intel Xeon).", "r²SCAN+SOC single point with band energies (8 atoms, 32 k-points, with a search for the band edges over many further k-points): 10 s on 16 vCPUs (Intel Xeon).", "Together these used 7.3 vCPU-minutes."]}}